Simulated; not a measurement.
{"series": "A free film of a compound in the phase polar orthorhombic (Pca2₁) with (011) faces, 6 layers of cations thick, in a 1×2 cell, at its crystal's own lattice, with 1 × (O²⁻ added on the polarisation's positive face and O²⁻ taken off on its negative one) in the cell", "what_changes": "the compound", "about": "These values are gathered from the members' own records, and the series may have further members that aren't given here. A pair of members is compared in the methods that have both. The methods disagree on it if two put it in opposite orders, each by more than any stated margin, and it's otherwise too close to tell if one is within that margin. Signs are counted likewise. A percentage is null where the mean size is within the margin. Agreement between methods doesn't show that they're right.", "quantities": [{"quantity": "the mean surface energy of its two faces, in J/m²", "methods_and_checks": ["Single points, in VASP unless another code is named, on r²SCAN+rVV10 structures that the learned potential PET-MAD searched, at 0 K with static nuclei. One-shot HSE06 is HSE06's energy and levels on r²SCAN+rVV10's orbitals, without self-consistency. It hasn't been checked against measurements. A search with twice the effort, from another seed, found a lower form, by over 0.02 J/m², in 3 of 34 films with an ending or moved ions that keep their phase. The largest gain was 0.09 J/m², or 8% of their mean surface energy. The records give the forms so found, but a film with no such start may have missed as much."], "members": [{"member": "HfO2", "note": "The bare film that its change counts from is only metastable, 0.52 J/m² over one that has left the phase, in r²SCAN+rVV10.", "r²SCAN+rVV10": 1.981, "r²SCAN": 1.728, "PBEsol": 1.606, "LDA": 1.849, "one-shot HSE06": 1.593, "HSE06": 1.587}, {"member": "ZrO2", "note": "The bare film that its change counts from is only metastable, 0.50 J/m² over one that has left the phase, in r²SCAN+rVV10.", "r²SCAN+rVV10": 1.777, "r²SCAN": 1.545, "PBEsol": 1.448, "LDA": 1.676, "one-shot HSE06": 1.452, "HSE06": 1.449}, {"member": "Hf0.5Zr0.5O2", "note": "The bare film that its change counts from is only metastable, 0.51 J/m² over one that has left the phase, in r²SCAN+rVV10.", "r²SCAN+rVV10": 1.872, "r²SCAN": 1.628, "PBEsol": 1.516, "LDA": 1.743, "one-shot HSE06": 1.507, "HSE06": 1.502}], "agreement": {"margin": 0.02, "all methods": {"on_each_member's_sign": {"agree": 3, "disagree": 0}, "on_each_pair's_order": {"agree": 3, "disagree": 0}}, "r²SCAN against r²SCAN+rVV10": {"on_each_member's_sign": {"agree": 3, "disagree": 0}, "on_each_pair's_order": {"agree": 3, "disagree": 0}, "mean_difference": -0.243, "mean_absolute_difference_as_percent_of_the_mean_size": 12.9, "mean_absolute_difference_in_changes_between_members_as_percent_of_their_mean_size": 10.3}, "PBEsol against r²SCAN+rVV10": {"on_each_member's_sign": {"agree": 3, "disagree": 0}, "on_each_pair's_order": {"agree": 3, "disagree": 0}, "mean_difference": -0.353, "mean_absolute_difference_as_percent_of_the_mean_size": 18.8, "mean_absolute_difference_in_changes_between_members_as_percent_of_their_mean_size": 22.5}, "LDA against r²SCAN+rVV10": {"on_each_member's_sign": {"agree": 3, "disagree": 0}, "on_each_pair's_order": {"agree": 3, "disagree": 0}, "mean_difference": -0.121, "mean_absolute_difference_as_percent_of_the_mean_size": 6.4, "mean_absolute_difference_in_changes_between_members_as_percent_of_their_mean_size": 15.2}, "one-shot HSE06 against r²SCAN+rVV10": {"on_each_member's_sign": {"agree": 3, "disagree": 0}, "on_each_pair's_order": {"agree": 3, "disagree": 0}, "mean_difference": -0.359, "mean_absolute_difference_as_percent_of_the_mean_size": 19.1, "mean_absolute_difference_in_changes_between_members_as_percent_of_their_mean_size": 30.9}, "HSE06 against r²SCAN+rVV10": {"on_each_member's_sign": {"agree": 3, "disagree": 0}, "on_each_pair's_order": {"agree": 3, "disagree": 0}, "mean_difference": -0.364, "mean_absolute_difference_as_percent_of_the_mean_size": 19.4, "mean_absolute_difference_in_changes_between_members_as_percent_of_their_mean_size": 32.4}}}, {"quantity": "the film's energy over the compound's usual crystal, in meV per cation", "methods_and_checks": ["Single points, in VASP unless another code is named, on r²SCAN+rVV10 structures that the learned potential PET-MAD searched, at 0 K with static nuclei. One-shot HSE06 is HSE06's energy and levels on r²SCAN+rVV10's orbitals, without self-consistency. It hasn't been checked against measurements. A search with twice the effort, from another seed, found a lower form, by over 0.02 J/m², in 3 of 34 films with an ending or moved ions that keep their phase. The largest gain was 0.09 J/m², or 8% of their mean surface energy. The records give the forms so found, but a film with no such start may have missed as much."], "members": [{"member": "HfO2", "note": "The bare film that its change counts from is only metastable, 0.52 J/m² over one that has left the phase, in r²SCAN+rVV10.", "r²SCAN+rVV10": 810.3, "r²SCAN": 729.3, "PBEsol": 680.3, "LDA": 763.1, "one-shot HSE06": 687.2, "HSE06": 685.7}, {"member": "ZrO2", "note": "The bare film that its change counts from is only metastable, 0.50 J/m² over one that has left the phase, in r²SCAN+rVV10.", "r²SCAN+rVV10": 734.1, "r²SCAN": 658.0, "PBEsol": 622.0, "LDA": 699.8, "one-shot HSE06": 633.7, "HSE06": 632.9}, {"member": "Hf0.5Zr0.5O2", "note": "The bare film that its change counts from is only metastable, 0.51 J/m² over one that has left the phase, in r²SCAN+rVV10.", "r²SCAN+rVV10": 768.4, "r²SCAN": 689.3, "PBEsol": 646.4, "LDA": 722.9, "one-shot HSE06": 653.8, "HSE06": 652.0}], "agreement": {"margin": 3.0, "all methods": {"on_each_member's_sign": {"agree": 3, "disagree": 0}, "on_each_pair's_order": {"agree": 3, "disagree": 0}}, "r²SCAN against r²SCAN+rVV10": {"on_each_member's_sign": {"agree": 3, "disagree": 0}, "on_each_pair's_order": {"agree": 3, "disagree": 0}, "mean_difference": -78.7, "mean_absolute_difference_as_percent_of_the_mean_size": 10.2, "mean_absolute_difference_in_changes_between_members_as_percent_of_their_mean_size": 6.4}, "PBEsol against r²SCAN+rVV10": {"on_each_member's_sign": {"agree": 3, "disagree": 0}, "on_each_pair's_order": {"agree": 3, "disagree": 0}, "mean_difference": -121.0, "mean_absolute_difference_as_percent_of_the_mean_size": 15.7, "mean_absolute_difference_in_changes_between_members_as_percent_of_their_mean_size": 23.5}, "LDA against r²SCAN+rVV10": {"on_each_member's_sign": {"agree": 3, "disagree": 0}, "on_each_pair's_order": {"agree": 3, "disagree": 0}, "mean_difference": -42.3, "mean_absolute_difference_as_percent_of_the_mean_size": 5.5, "mean_absolute_difference_in_changes_between_members_as_percent_of_their_mean_size": 16.9}, "one-shot HSE06 against r²SCAN+rVV10": {"on_each_member's_sign": {"agree": 3, "disagree": 0}, "on_each_pair's_order": {"agree": 3, "disagree": 0}, "mean_difference": -113.0, "mean_absolute_difference_as_percent_of_the_mean_size": 14.6, "mean_absolute_difference_in_changes_between_members_as_percent_of_their_mean_size": 29.8}, "HSE06 against r²SCAN+rVV10": {"on_each_member's_sign": {"agree": 3, "disagree": 0}, "on_each_pair's_order": {"agree": 3, "disagree": 0}, "mean_difference": -114.0, "mean_absolute_difference_as_percent_of_the_mean_size": 14.8, "mean_absolute_difference_in_changes_between_members_as_percent_of_their_mean_size": 30.7}}}, {"quantity": "the film's gap, in eV", "methods_and_checks": ["Single points, in VASP unless another code is named, on r²SCAN+rVV10 structures that the learned potential PET-MAD searched, at 0 K with static nuclei. One-shot HSE06 is HSE06's energy and levels on r²SCAN+rVV10's orbitals, without self-consistency. The crystals' ionisation energies in HSE06, one-shot or self-consistent, against 9 from photoemission on oxides and GaN: 7% off on average (our mark is 10%), and 3 are too large in size; the changes between them are 71% off (mark 50%), and 24 of 27 go the right way. This missed our marks. A search with twice the effort, from another seed, found a lower form, by over 0.02 J/m², in 3 of 34 films with an ending or moved ions that keep their phase. The largest gain was 0.09 J/m², or 8% of their mean surface energy. The records give the forms so found, but a film with no such start may have missed as much. One-shot gaps are wider than self-consistent ones by 10% in TiO2, 32% in CeO2, and within 5% of them in our other compounds that had both."], "members": [{"member": "HfO2", "note": "The bare film that its change counts from is only metastable, 0.52 J/m² over one that has left the phase, in r²SCAN+rVV10.", "r²SCAN+rVV10": 3.1, "one-shot HSE06": 4.22, "HSE06": 4.01}, {"member": "ZrO2", "note": "The bare film that its change counts from is only metastable, 0.50 J/m² over one that has left the phase, in r²SCAN+rVV10.", "r²SCAN+rVV10": 3.88, "one-shot HSE06": 5.03, "HSE06": 4.88}, {"member": "Hf0.5Zr0.5O2", "note": "The bare film that its change counts from is only metastable, 0.51 J/m² over one that has left the phase, in r²SCAN+rVV10.", "r²SCAN+rVV10": 3.96, "one-shot HSE06": 5.09, "HSE06": 4.93}], "agreement": {"margin": 0.05, "all methods": {"on_each_member's_sign": {"agree": 3, "disagree": 0}, "on_each_pair's_order": {"agree": 2, "disagree": 0, "too_close_to_tell": 1}}, "one-shot HSE06 against r²SCAN+rVV10": {"on_each_member's_sign": {"agree": 3, "disagree": 0}, "on_each_pair's_order": {"agree": 3, "disagree": 0}, "mean_difference": 1.13, "mean_absolute_difference_as_percent_of_the_mean_size": 31.1, "mean_absolute_difference_in_changes_between_members_as_percent_of_their_mean_size": 3.5}, "HSE06 against r²SCAN+rVV10": {"on_each_member's_sign": {"agree": 3, "disagree": 0}, "on_each_pair's_order": {"agree": 2, "disagree": 0, "too_close_to_tell": 1}, "mean_difference": 0.96, "mean_absolute_difference_as_percent_of_the_mean_size": 26.3, "mean_absolute_difference_in_changes_between_members_as_percent_of_their_mean_size": 10.5}}}, {"quantity": "the crystal's ionisation energy through the film's faces, as their mean, in eV", "methods_and_checks": ["Single points, in VASP unless another code is named, on r²SCAN+rVV10 structures that the learned potential PET-MAD searched, at 0 K with static nuclei. One-shot HSE06 is HSE06's energy and levels on r²SCAN+rVV10's orbitals, without self-consistency. The crystals' ionisation energies in HSE06, one-shot or self-consistent, against 9 from photoemission on oxides and GaN: 7% off on average (our mark is 10%), and 3 are too large in size; the changes between them are 71% off (mark 50%), and 24 of 27 go the right way. This missed our marks. A search with twice the effort, from another seed, found a lower form, by over 0.02 J/m², in 3 of 34 films with an ending or moved ions that keep their phase. The largest gain was 0.09 J/m², or 8% of their mean surface energy. The records give the forms so found, but a film with no such start may have missed as much. One-shot gaps are wider than self-consistent ones by 10% in TiO2, 32% in CeO2, and within 5% of them in our other compounds that had both."], "members": [{"member": "HfO2", "note": "The bare film that its change counts from is only metastable, 0.52 J/m² over one that has left the phase, in r²SCAN+rVV10.", "r²SCAN+rVV10": 6.63, "one-shot HSE06": 7.39, "HSE06": 7.32}, {"member": "ZrO2", "note": "The bare film that its change counts from is only metastable, 0.50 J/m² over one that has left the phase, in r²SCAN+rVV10.", "r²SCAN+rVV10": 6.23, "one-shot HSE06": 6.98, "HSE06": 6.9}, {"member": "Hf0.5Zr0.5O2", "note": "The bare film that its change counts from is only metastable, 0.51 J/m² over one that has left the phase, in r²SCAN+rVV10.", "r²SCAN+rVV10": 6.28, "one-shot HSE06": 7.03, "HSE06": 6.95}], "agreement": {"margin": 0.05, "all methods": {"on_each_member's_sign": {"agree": 3, "disagree": 0}, "on_each_pair's_order": {"agree": 2, "disagree": 0, "too_close_to_tell": 1}}, "one-shot HSE06 against r²SCAN+rVV10": {"on_each_member's_sign": {"agree": 3, "disagree": 0}, "on_each_pair's_order": {"agree": 2, "disagree": 0, "too_close_to_tell": 1}, "mean_difference": 0.753, "mean_absolute_difference_as_percent_of_the_mean_size": 11.8, "mean_absolute_difference_in_changes_between_members_as_percent_of_their_mean_size": 2.5}, "HSE06 against r²SCAN+rVV10": {"on_each_member's_sign": {"agree": 3, "disagree": 0}, "on_each_pair's_order": {"agree": 2, "disagree": 0, "too_close_to_tell": 1}, "mean_difference": 0.677, "mean_absolute_difference_as_percent_of_the_mean_size": 10.6, "mean_absolute_difference_in_changes_between_members_as_percent_of_their_mean_size": 5.0}}}, {"quantity": "the energy of the change from the bare film, in eV for each pair of charges", "methods_and_checks": ["Single points, in VASP unless another code is named, on r²SCAN+rVV10 structures that the learned potential PET-MAD searched, at 0 K with static nuclei. One-shot HSE06 is HSE06's energy and levels on r²SCAN+rVV10's orbitals, without self-consistency. It hasn't been checked against measurements. A search with twice the effort, from another seed, found a lower form, by over 0.02 J/m², in 3 of 34 films with an ending or moved ions that keep their phase. The largest gain was 0.09 J/m², or 8% of their mean surface energy. The records give the forms so found, but a film with no such start may have missed as much."], "members": [{"member": "HfO2", "note": "The bare film that its change counts from is only metastable, 0.52 J/m² over one that has left the phase, in r²SCAN+rVV10.", "r²SCAN+rVV10": -2.285, "r²SCAN": -2.166, "PBEsol": -2.168, "LDA": -2.235, "one-shot HSE06": -1.942, "HSE06": -1.926}, {"member": "ZrO2", "note": "The bare film that its change counts from is only metastable, 0.50 J/m² over one that has left the phase, in r²SCAN+rVV10.", "r²SCAN+rVV10": -2.186, "r²SCAN": -2.077, "PBEsol": -2.05, "LDA": -2.25, "one-shot HSE06": -1.845, "HSE06": -1.862}, {"member": "Hf0.5Zr0.5O2", "note": "The bare film that its change counts from is only metastable, 0.51 J/m² over one that has left the phase, in r²SCAN+rVV10.", "r²SCAN+rVV10": -2.248, "r²SCAN": -2.166, "PBEsol": -2.195, "LDA": -2.417, "one-shot HSE06": -2.082, "HSE06": -2.081}], "agreement": {"margin": 0.03, "all methods": {"on_each_member's_sign": {"agree": 3, "disagree": 0}, "on_each_pair's_order": {"agree": 1, "disagree": 1, "too_close_to_tell": 1}}, "r²SCAN against r²SCAN+rVV10": {"on_each_member's_sign": {"agree": 3, "disagree": 0}, "on_each_pair's_order": {"agree": 2, "disagree": 0, "too_close_to_tell": 1}, "mean_difference": 0.103, "mean_absolute_difference_as_percent_of_the_mean_size": 4.6, "mean_absolute_difference_in_changes_between_members_as_percent_of_their_mean_size": 37.4}, "PBEsol against r²SCAN+rVV10": {"on_each_member's_sign": {"agree": 3, "disagree": 0}, "on_each_pair's_order": {"agree": 2, "disagree": 0, "too_close_to_tell": 1}, "mean_difference": 0.102, "mean_absolute_difference_as_percent_of_the_mean_size": 4.6, "mean_absolute_difference_in_changes_between_members_as_percent_of_their_mean_size": 83.8}, "LDA against r²SCAN+rVV10": {"on_each_member's_sign": {"agree": 3, "disagree": 0}, "on_each_pair's_order": {"agree": 1, "disagree": 1, "too_close_to_tell": 1}, "mean_difference": -0.061, "mean_absolute_difference_as_percent_of_the_mean_size": 4.2, "mean_absolute_difference_in_changes_between_members_as_percent_of_their_mean_size": 221.2}, "one-shot HSE06 against r²SCAN+rVV10": {"on_each_member's_sign": {"agree": 3, "disagree": 0}, "on_each_pair's_order": {"agree": 2, "disagree": 1}, "mean_difference": 0.283, "mean_absolute_difference_as_percent_of_the_mean_size": 12.7, "mean_absolute_difference_in_changes_between_members_as_percent_of_their_mean_size": 178.8}, "HSE06 against r²SCAN+rVV10": {"on_each_member's_sign": {"agree": 3, "disagree": 0}, "on_each_pair's_order": {"agree": 2, "disagree": 1}, "mean_difference": 0.283, "mean_absolute_difference_as_percent_of_the_mean_size": 12.7, "mean_absolute_difference_in_changes_between_members_as_percent_of_their_mean_size": 193.9}}}, {"quantity": "the mean surface stress, in N/m", "methods_and_checks": ["Single points, in VASP unless another code is named, on r²SCAN+rVV10 structures that the learned potential PET-MAD searched, at 0 K with static nuclei. One-shot HSE06 is HSE06's energy and levels on r²SCAN+rVV10's orbitals, without self-consistency. It hasn't been checked against measurements. A search with twice the effort, from another seed, found a lower form, by over 0.02 J/m², in 3 of 34 films with an ending or moved ions that keep their phase. The largest gain was 0.09 J/m², or 8% of their mean surface energy. The records give the forms so found, but a film with no such start may have missed as much."], "members": [{"member": "HfO2", "note": "The bare film that its change counts from is only metastable, 0.52 J/m² over one that has left the phase, in r²SCAN+rVV10.", "r²SCAN+rVV10": 3.0}, {"member": "ZrO2", "note": "The bare film that its change counts from is only metastable, 0.50 J/m² over one that has left the phase, in r²SCAN+rVV10.", "r²SCAN+rVV10": 2.12}, {"member": "Hf0.5Zr0.5O2", "note": "The bare film that its change counts from is only metastable, 0.51 J/m² over one that has left the phase, in r²SCAN+rVV10.", "r²SCAN+rVV10": 1.8}]}, {"quantity": "the vacuum's level beside the polarisation's negative face, over that beside its positive one, in eV", "methods_and_checks": ["Single points, in VASP unless another code is named, on r²SCAN+rVV10 structures that the learned potential PET-MAD searched, at 0 K with static nuclei. One-shot HSE06 is HSE06's energy and levels on r²SCAN+rVV10's orbitals, without self-consistency. It hasn't been checked against measurements. A search with twice the effort, from another seed, found a lower form, by over 0.02 J/m², in 3 of 34 films with an ending or moved ions that keep their phase. The largest gain was 0.09 J/m², or 8% of their mean surface energy. The records give the forms so found, but a film with no such start may have missed as much."], "members": [{"member": "HfO2", "note": "The bare film that its change counts from is only metastable, 0.52 J/m² over one that has left the phase, in r²SCAN+rVV10.", "r²SCAN+rVV10": 0.66, "r²SCAN": 0.66, "PBEsol": 0.6, "LDA": 0.6}, {"member": "ZrO2", "note": "The bare film that its change counts from is only metastable, 0.50 J/m² over one that has left the phase, in r²SCAN+rVV10.", "r²SCAN+rVV10": -0.3, "r²SCAN": -0.3, "PBEsol": -0.28, "LDA": -0.28}, {"member": "Hf0.5Zr0.5O2", "note": "The bare film that its change counts from is only metastable, 0.51 J/m² over one that has left the phase, in r²SCAN+rVV10.", "r²SCAN+rVV10": -0.28, "r²SCAN": -0.28, "PBEsol": -0.26, "LDA": -0.26}], "agreement": {"margin": 0.05, "all methods": {"on_each_member's_sign": {"agree": 3, "disagree": 0}, "on_each_pair's_order": {"agree": 2, "disagree": 0, "too_close_to_tell": 1}}, "r²SCAN against r²SCAN+rVV10": {"on_each_member's_sign": {"agree": 3, "disagree": 0}, "on_each_pair's_order": {"agree": 2, "disagree": 0, "too_close_to_tell": 1}, "mean_difference": 0.0, "mean_absolute_difference_as_percent_of_the_mean_size": 0.0, "mean_absolute_difference_in_changes_between_members_as_percent_of_their_mean_size": 0.0}, "PBEsol against r²SCAN+rVV10": {"on_each_member's_sign": {"agree": 3, "disagree": 0}, "on_each_pair's_order": {"agree": 2, "disagree": 0, "too_close_to_tell": 1}, "mean_difference": -0.00667, "mean_absolute_difference_as_percent_of_the_mean_size": 8.1, "mean_absolute_difference_in_changes_between_members_as_percent_of_their_mean_size": 8.3}, "LDA against r²SCAN+rVV10": {"on_each_member's_sign": {"agree": 3, "disagree": 0}, "on_each_pair's_order": {"agree": 2, "disagree": 0, "too_close_to_tell": 1}, "mean_difference": -0.00667, "mean_absolute_difference_as_percent_of_the_mean_size": 8.1, "mean_absolute_difference_in_changes_between_members_as_percent_of_their_mean_size": 8.3}}}, {"quantity": "the polar shift in the film's middle, as a percentage of the crystal's", "methods_and_checks": ["Single points, in VASP unless another code is named, on r²SCAN+rVV10 structures that the learned potential PET-MAD searched, at 0 K with static nuclei. One-shot HSE06 is HSE06's energy and levels on r²SCAN+rVV10's orbitals, without self-consistency. It hasn't been checked against measurements. A search with twice the effort, from another seed, found a lower form, by over 0.02 J/m², in 3 of 34 films with an ending or moved ions that keep their phase. The largest gain was 0.09 J/m², or 8% of their mean surface energy. The records give the forms so found, but a film with no such start may have missed as much."], "members": [{"member": "HfO2", "note": "The bare film that its change counts from is only metastable, 0.52 J/m² over one that has left the phase, in r²SCAN+rVV10.", "r²SCAN+rVV10": 127.0}, {"member": "ZrO2", "note": "The bare film that its change counts from is only metastable, 0.50 J/m² over one that has left the phase, in r²SCAN+rVV10.", "r²SCAN+rVV10": 109.0}, {"member": "Hf0.5Zr0.5O2", "note": "The bare film that its change counts from is only metastable, 0.51 J/m² over one that has left the phase, in r²SCAN+rVV10.", "r²SCAN+rVV10": 94.0}]}]}